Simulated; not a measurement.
{"formula": "La4Pt5Au2", "space_group": "P2/m", "property": "Bader charges", "method": {"name": "r²SCAN, with Bader's analysis of the density", "program": "our DFT code", "known_error": "In our tests on over 100 crystals, our DFT code's and VASP's mean charges of an element differed by 0.01 e in the median, and by about 0.3 e at most, in perchlorates, where our DFT code's match a calculation with all the electrons."}, "notes": ["Sites are numbered by element in the order of the structure's list, and are given only where an element's atoms differ by 0.05 e or more.", "A Bader charge is not an oxidation state: in a salt it's usually smaller, and in an alloy it also counts how the atoms share the space.", "Our own script averages the atoms' charges, and gives any maximum of the density on a bond between two like atoms of a non-metal or metalloid to those atoms.", "Electrons between the atoms, as in an electride, count as an atom's unless the density has a maximum there.", "The values leave out spin–orbit coupling."], "structure": {"cell": {"a": 7.43, "b": 4.084, "c": 8.491, "beta": 92.66}, "sites": [["La", "2m", 0.2311, 0, 0.6044], ["La", "2m", 0.2649, 0, 0.106], ["Pt", "1b", 0, 0.5, 0], ["Pt", "2n", 0.0367, 0.5, 0.3259], ["Pt", "2n", 0.3213, 0.5, 0.8553], ["Au", "2n", 0.4106, 0.5, 0.3535]], "relaxed_in": "r²SCAN", "starting_structure": "a calculated one from the Alexandria database"}, "values": {"mean_charges_e": {"La": 1.65, "Pt": -0.98, "Au": -0.85}, "charges_of_unlike_sites_e": {"Pt1": -0.83, "Pt2": -0.99, "Pt3": -1.03}, "mean_basin_volumes_Å3": {"La": 20.7, "Pt": 24.8, "Au": 25.3}}, "ground_state": {"method": "r²SCAN", "program": "our DFT code", "energy_above_hull_meV_per_atom": 14, "magnetic_order": "none"}, "run_times": {"this_property": ["Our DFT code, r²SCAN single point with Bader charges (11 atoms, 336 k-points): 25 s on 16 vCPUs (AMD EPYC)."]}}